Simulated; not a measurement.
{"formula": "Ba3Zn2NpO9", "space_group": "P-3m1", "property": "magnetic ground state among collinear orders", "method": {"name": "r²SCAN", "program": "dft", "known_error": "On oxides and halides that come out as metals without a U in our tests, it told rightly whether a magnet has a net moment or is an antiferromagnet in 25 of 44, and gave moments to 32 of 38 that have no magnetic order."}, "notes": ["The moments are spins alone, and a site's is that within a sphere whose radius is about 0.4 of its atom's shortest bond.", "A label such as O1 counts that element's sites, in the structure's order.", "The values with spin–orbit coupling rest on a further run, with no atom moved and the spins started along c. All the others leave it out.", "Without a U, r²SCAN can turn an insulating oxide or halide with moments into a metal.", "r²SCAN can give a metal moments that are too large, or that the real one lacks, and can choose the wrong order."], "caution": "Some of these results are doubtful; see the notes after them.", "values": {"magnetic_order": "ferromagnetic", "kind_of_order_is_decided_in_this_method": false, "net_moment_μB_per_formula_unit": 1.0, "magnetisation_T": 0.055, "site_moments_μB": {"Zn": 0.07, "O1": 0.28}, "spin_polarisation_at_fermi_level_percent": -94, "whole_band_gap_of_the_insulating_spin_eV": 0.58, "with_spin_orbit": {"sizes_of_spin_moments_μB": {"O": {"from": 0.01, "to": 0.27}}, "net_spin_moment_μB_per_formula_unit": 1.0}, "without_it_on_the_same_k_points": {"sizes_of_spin_moments_μB": {"O": {"from": 0.01, "to": 0.27}}, "net_spin_moment_μB_per_formula_unit": 1.0}, "list_of_orders": [{"order": "spins opposed in none of the O1–O1 pairs at 5.03 Å and all at 7.31 Å", "energy_meV_per_magnetic_atom": 0.0}, {"order": "parallel spins", "energy_meV_per_magnetic_atom": 0}, {"order": "spins opposed in all of the O1–O1 pairs at 5.03 Å and all at 7.31 Å (0.2 μB on only 2/3 of the O)", "energy_meV_per_magnetic_atom": 29}, {"order": "spins opposed in all of the O1–O1 pairs at 5.03 Å and none at 7.31 Å (0.2 μB on only 2/3 of the O)", "energy_meV_per_magnetic_atom": 29}]}, "structure": {"cell": {"a": 5.807, "c": 7.307}, "sites": [["Ba", "1a", 0, 0, 0], ["Ba", "2d", "1/3", "2/3", 0.3029], ["Zn", "2d", "1/3", "2/3", 0.8483], ["Np", "1b", 0, 0, 0.5], ["O", "3e", 0.5, 0, 0], ["O", "6i", 0.1629, 0.8371, 0.6602]], "relaxed_in": "r²SCAN", "starting_structure": "a calculated one from the Alexandria database"}, "ground_state": {"method": "r²SCAN", "program": "dft", "energy_above_hull_meV_per_atom": 74}, "notes_on_the_results": {"notes": ["By their coarse meshes of k-points, the list's energies can be several meV off.", "The polarisation is averaged over about 0.1 eV, and is negative since it favours the minority spin.", "The magnetic order is undecided, since the lowest states are too close to rank with confidence. One of them has opposed spins and no net moment, and the values are for another.", "This is the lowest state found from eight collinear starts. The list's distances and energies, per magnetic atom, are from rougher runs with fewer k-points, on the structure relaxed from parallel spins. With the full k-points, and relaxed only where that promised a gain, the best other state lies within 0.1 meV per magnetic atom of it. The list leaves out the state without moments, which lies at +41. The atoms that count as magnetic here are 1/3 of the O.", "It is a half-metal, with its gap in the majority spin. The polarisation's average reaches an edge of that gap, so the polarisation isn't a half-metal's 100% in the other spin, and the crystal may only be near one.", "Spin–orbit coupling takes the ground state's density of states at the Fermi level from 0.13 to 0.19 per eV per atom."]}}